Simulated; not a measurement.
{"formula": "Sr2Ni5Cu12", "space_group": "R-3m", "property": "Bader charges", "method": {"name": "r²SCAN, with Bader's analysis of the density", "program": "our DFT code", "known_error": "In our tests on over 100 crystals, our DFT code's and VASP's mean charges of an element differed by 0.01 e in the median, and by about 0.3 e at most, in perchlorates, where our DFT code's match a calculation with all the electrons."}, "notes": ["Sites are numbered by element in the order of the structure's list, and are given only where an element's atoms differ by 0.05 e or more.", "A Bader charge is not an oxidation state: in a salt it's usually smaller, and in an alloy it also counts how the atoms share the space.", "Our own script averages the atoms' charges, and gives any maximum of the density on a bond between two like atoms of a non-metal or metalloid to those atoms.", "Electrons between the atoms, as in an electride, count as an atom's unless the density has a maximum there."], "caution": "The crystal's structure or ground state is in some doubt; see the notes after the results.", "structure": {"cell": {"a": 8.512, "c": 12.374}, "sites": [["Sr", "6c", 0, 0, 0.3408], ["Ni", "6c", 0, 0, 0.095], ["Ni", "9d", 0.5, 0, 0.5], ["Cu", "18f", 0.2851, 0, 0], ["Cu", "18h", 0.161, 0.839, 0.1766]], "relaxed_in": "r²SCAN", "starting_structure": "a calculated one from the Alexandria database"}, "values": {"mean_charges_e": {"Sr": 1.34, "Ni": -0.16, "Cu": -0.16}, "charges_of_unlike_sites_e": {"Ni1": -0.06, "Ni2": -0.23, "Cu1": -0.12, "Cu2": -0.2}, "mean_basin_volumes_Å3": {"Sr": 16.7, "Ni": 12.4, "Cu": 13.6}}, "ground_state": {"method": "r²SCAN", "program": "our DFT code", "energy_above_hull_meV_per_atom": 28, "magnetic_order": "ferromagnetic"}, "notes_on_the_results": {"notes": ["The remaining notes are on the crystal's structure and ground state.", "DFT often gives a metal weak moments that the real one lacks, so this one's may not be real."]}, "run_times": {"this_property": ["Our DFT code, r²SCAN single point with Bader charges (19 atoms, 400 k-points, spin-polarised): 2.0 min on 16 vCPUs (Intel Xeon)."]}}